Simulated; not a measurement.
{"formula": "PdS", "space_group": "P4_2/m", "property": "point defect", "of": {"defect": "F on S's site"}, "method": {"name": "DD-RSH-CAM supercell at one k-point, with the atoms held where r²SCAN left them after a search in PBEsol, and corrected for its size", "program": "VASP 6.6.1, with our DFT code for the band gap and the permittivities, and pydefect 0.10.1 for the correction", "known_error": "Seventeen donors' levels were 0.19 eV from measured ones on average, but the six deeper than 0.1 eV were 0.4 off and the worst 1.7."}, "notes": ["Those differ slightly, which adds to the error of any difference between the runs, and can by itself fail a check.", "Charges from +1 to −1 were calculated, in a supercell of 64 atoms whose images lie 11.3 Å apart. There, at one mean-value k-point, away from Γ, VASP relaxed eight defect structures with PBEsol, and then, with r²SCAN, the best at each charge that the defect held. A relaxation stops, often at its first step in the second functional, once it is predicted to gain under 4 meV more in the first or 8 meV in the second, and that gain is counted. One that runs out of steps may have up to 50 meV left. The size correction (after Kumagai and Oba) uses a static permittivity of 18 to 20 by axis, from our DFT code's perturbation theory with r²SCAN. That functional gives this crystal a direct gap of only 0.29 eV, so the permittivity is a rough one, from a coarse k-mesh that avoids the points of high symmetry.", "This method can miss carriers that trap themselves on low-spin Co in its oxides, so it may miss one on Pd here, and a shallow level may in truth be deep.", "A DX centre isn't ruled out, since the search has missed that deep state of charge −1 in other such donors. Only the nearest neighbours are listed, so longer bonds may be left out.", "A shallow level's depth isn't the hybrid's own, since the model takes its mass and permittivity from the study in r²SCAN."], "caution": "Some of these results are doubtful; see the notes after them.", "values": {"host_band_gap_eV": 0.77, "stable_charges": [1, 0], "transition_levels": [{"charges": "+1/0", "above_valence_band_eV": 0.75, "below_conduction_band_eV": 0.02, "kind": "shallow donor"}]}, "structure": {"cell": {"a": 6.474, "c": 6.636}, "sites": [["Pd", "2c", 0, 0.5, 0], ["Pd", "2e", 0, 0, 0.25], ["Pd", "4j", 0.4681, 0.2573, 0], ["S", "8k", 0.193, 0.3079, 0.2287]], "relaxed_in": "r²SCAN", "starting_structure": "a measured one from the Crystallography Open Database"}, "ground_state": {"method": "r²SCAN", "program": "our DFT code", "energy_above_hull_meV_per_atom": 0, "magnetic_order": "none"}, "notes_on_the_results": {"notes": ["VASP then ran DD-RSH-CAM on two of the defect's structures and on the perfect cell, with the atoms held. Those are the states that were stable in r²SCAN or might become so, and the hybrid hasn't tested any other charge. The valence-band top is the perfect cell's highest level, moved by r²SCAN's step from its k-point to the true top, and the gap of 0.8 eV is DD-RSH-CAM's by our DFT code. DD-RSH-CAM's share of exact exchange falls from 100% at short range to 5% at long range, which is the inverse of the crystal's electronic permittivity, and is half way between at 0.3 Å. Where a band edge is made of d levels whose shell isn't full, DD-RSH-CAM's gap can be far too wide: by 1 to 3 eV in the monoxides from MnO to NiO (Liu et al., 2020, J. Phys.: Condens. Matter 32, 015502). In our tests it is 0.7 eV too wide in TiO₂, whose shell is empty, and in LiCoO₂, whose cobalt has no moment, it is 6.5 eV where HSE06 gives 4.2.", "As the Fermi level rises through the gap, the defect's charge goes from +1 to 0. (+1/0) is shallow: no deeper state of its electron was found, and a hydrogen-like model with a calculated band mass of 0.41 free-electron masses binds it by roughly 0.016 eV. No negative state was found to be stable in the gap.", "Counting from the valence-band top, the study from r²SCAN's energies, in HSE06's gap of 0.9 eV, has (+1/0) shallow, about 0.016 eV from the conduction-band bottom by a hydrogen-like model.", "At a charge of +1, it has 4 Pd at 2.28 to 2.39 Å, where S had 4 Pd at 2.33 to 2.36 Å.", "In DD-RSH-CAM some of the charge is in a band at a charge of 0, so that state is left out.", "These further numbers aren't settled. A state at a charge of 0 isn't counted, since some of the charge is in a band. If it is counted, then by DD-RSH-CAM's own states, at +1 and 0, (+1/0) lies 0.12 eV inside the conduction band. The energy of so spread an electron depends on the cell. At its one k-point, the perfect crystal's lowest empty level lies 0.46 eV above the conduction-band bottom, and the electron gains up to 0.10 eV by exchange with itself.", "The remaining notes are on the crystal's structure and ground state.", "In r²SCAN, a gap as narrow as this crystal's is often half the real one, or less."]}, "run_times": {"this_property": ["Our DFT code, r²SCAN DFPT permittivity and Born charges with their ground state (16 atoms, 128 k-points, 128-point k-mesh for the density and further k-points of its own for the field's response): 5.8 min on 4 vCPUs (Intel Xeon Platinum 8488C).", "Our DFT code, RPA@r²SCAN dielectric matrix at one q-point with its ground state (16 atoms, 2 k-points, 1,160 empty bands, 150 eV screening cutoff): 18 s on 16 vCPUs (AMD EPYC).", "Our DFT code, DD-RSH-CAM single point, 2 runs (16 atoms, 54 k-points): 57 to 63 s each on 16 vCPUs (AMD EPYC).", "Our DFT code, DD-RSH-CAM's screened stand-in single point with band energies, 2 runs (16 atoms, 54 k-points): 69 s (bands at 4 k-points) and 85 s (bands at 3 k-points) on 16 vCPUs.", "Our DFT code, r²SCAN single point (16 atoms, 36 k-points): 7 s on 4 vCPUs (Intel Xeon 6975P-C).", "Our DFT code, HSE06 single point with band energies (16 atoms, 54 k-points, bands at 4 k-points): 82 s on 16 vCPUs (AMD EPYC).", "Our DFT code, HSE06 single point (16 atoms, 54 k-points): 77 s on 16 vCPUs (Intel Xeon).", "Our DFT code, r²SCAN single point with band energies (16 atoms, 5×5×5 k-mesh, bands at 4 k-points): 16 s on 4 vCPUs (Intel Xeon Platinum 8488C).", "Our DFT code, r²SCAN DFPT permittivity and Born charges with their ground state (16 atoms, 32 k-points): 11 min on 4 vCPUs (Intel Xeon Platinum 8488C).", "Our DFT code, r²SCAN DFPT Γ-point phonons with their ground state (16 atoms, 32 k-points): 68 min on 4 vCPUs (Intel Xeon Platinum 8259CL).", "pydefect, finite-size charge corrections, 8 runs: 2 s each on 4 vCPUs (AMD EPYC), summing to 16 s.", "Its runs, timed or not, include those on the perfect crystal, and the semilocal search for the defect's structures."]}}